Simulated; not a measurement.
{"formula": "Tl2CeBr6", "space_group": "R-3", "property": "one free layer's structure and bands, and the energy to peel it off the crystal", "method": {"name": "r²SCAN+rVV10, with HSE06 for the gap that is marked so", "program": "dft", "known_error": "In our tests its exfoliation energies lay within the wide scatter of measurements for three crystals and 35% under the one measurement for a fourth, the gaps of 11 monolayers were on average a fifth narrower than tunnelling spectra give on a substrate (which itself narrows them), and the ionisation energies of three dichalcogenides were within 0.15 eV of the usual values on a substrate, so that with the narrow gaps their affinities came out 0.4 to 0.6 eV too large, while wide-gap BN's ionisation energy was 1.5 eV too small. Those tests were all without HSE06."}, "notes": ["Here k is in the reciprocal vectors of the layer's cell.", "The layer's other figures leave out spin–orbit coupling.", "The shortest contact between the crystal's layers is Br–Br.", "The layer was relaxed with about 14 Å of vacuum between its images, keeping its symmetry, and wasn't tested for distortions or unstable vibrations. Its cell is converged to about 0.3% by its stress, with any steps made between relaxations in fixed cells.", "The space group and the ground state are the bulk crystal's, as are the sizes of the errors in the later notes, though their warnings about the method hold for the layer too.", "The remaining notes are on the crystal's structure and ground state.", "r²SCAN leaves the 4f electron of trivalent Ce at the Fermi level, which can make an insulator a metal. A partly filled 4f shell has several states in r²SCAN, and a calculation can end in one that is up to 0.1 eV per atom above the lowest.", "Without spin–orbit coupling, the gap in r²SCAN+rVV10 of a halide of Tl or Pb is typically about 10% too narrow."], "caution": "Some of these results are doubtful; see the notes after them.", "structure": {"free_layer": {"layer_group_in_its_standard_setting": "p-3", "cell": {"a": 7.706, "b": 7.706, "gamma": 120.0}, "columns": ["element", "x", "y", "height_Å"], "atoms": [["Tl", 0.3333, 0.6667, -0.791], ["Tl", 0.6667, 0.3333, 0.791], ["Ce", 0.0, 0.0, 0.0], ["Br", 0.3342, 0.2427, -1.567], ["Br", 0.7573, 0.0915, -1.567], ["Br", 0.9085, 0.6658, -1.567], ["Br", 0.0915, 0.3342, 1.567], ["Br", 0.2427, 0.9085, 1.567], ["Br", 0.6658, 0.7573, 1.567]], "relaxed_in": "r²SCAN+rVV10"}, "bulk_crystal": {"cell": {"a": 7.719, "c": 17.851}, "sites": [["Tl", "6c", 0, 0, 0.2734], ["Ce", "3a", 0, 0, 0], ["Br", "18f", 0.092, 0.3349, 0.086]], "relaxed_in": "r²SCAN+rVV10", "starting_structure": "a calculated one, made by putting other elements into a structure from the Materials Project or the Crystallography Open Database and relaxing it with the learned potential PET-OMat"}}, "values": {"exfoliation_energy_meV_per_Å2": 13.4, "exfoliation_energy_meV_per_atom": 77, "layer_band_gap_eV": 1.3, "layer_gap_is_direct": null, "layer_least_direct_gap_eV": 1.3, "layer_least_direct_gap_at": "a point near k = (0.04, 0.31)", "layer_band_gap_hse06_eV": 2.36, "layer_band_gap_with_spin_orbit_eV": 1.22, "layer_ionisation_energy_eV": 7.21, "layer_electron_affinity_eV": 5.91, "layer_magnetic_order": "none", "layer_thickness_between_outermost_nuclei_Å": 3.13, "layer_strain_when_freed_percent": -0.2, "layer_spacing_in_the_crystal_Å": 5.95, "shortest_contact_between_layers_Å": 3.68}, "ground_state": {"method": "r²SCAN+rVV10", "program": "dft", "energy_above_hull_meV_per_atom": 18, "magnetic_order": "none"}, "notes_on_the_results": {"notes": ["The layer's gap comes out indirect, with its valence top at a point near k = (0.07, 0.27) and its conduction bottom at M, but by under 0.1 eV, too little for the method to settle.", "In HSE06, by the DFT code, at the same positions and without spin–orbit coupling, the layer's gap is 2.36 eV, direct or nearly so. The crystal's gap in HSE06 is 2.37 eV.", "In the DFT code's r²SCAN+rVV10, the layer's gap is 1.22 eV with spin–orbit coupling and 1.30 eV without.", "The remaining notes are on the crystal's structure and ground state.", "The crystal's relaxation moved far from the starting structure.", "Another structure of this formula, one from Alexandria in space group P2_1/c, lies 10 meV per atom below the crystal.", "Its Ce comes out tetravalent, with no moment, which is doubtful in a compound without N, O, F or Cl: in our tests Ce was trivalent in all 30 such compounds that had a gap and a measured structure, though most of their formulas ask for that. So the real crystal, if it exists, may have moments on Ce, and then a narrower gap or none, whatever the method's usual error."]}, "run_times": {"this_property": ["r²SCAN+rVV10 single point, 10 runs (9 atoms): from 10 s (45 k-points) to 16 s (9 k-points, cell with vacuum) on 4 vCPUs, summing to 2.1 min.", "r²SCAN+rVV10 relaxation in a fixed cell, 3 runs (9 atoms, 9 k-points, cell with vacuum): from 17 s (3 steps) to 37 s (6 steps) on 4 vCPUs, summing to 79 s.", "r²SCAN+rVV10 single point with band energies, 4 runs (9 atoms, 9 k-points, cell with vacuum): from 7 s (bands at 27 k-points) to 14 s (bands at 40 k-points) on 16 vCPUs (AMD EPYC), summing to 44 s.", "HSE06 single point with band energies (9 atoms, 12 k-points, bands at 4 k-points, cell with vacuum): 3.1 min on 32 vCPUs (Intel Xeon).", "HSE06 single point with band energies (9 atoms, 4×4×4 k-mesh, bands at 2 k-points): 66 s on 16 vCPUs (AMD EPYC).", "r²SCAN+rVV10+SOC single point with band energies (9 atoms, 9 k-points, bands at 12 k-points, cell with vacuum): 12 s on 16 vCPUs (AMD EPYC).", "Together these used 2.5 vCPU-hours."]}}